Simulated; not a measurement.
{"formula": "CuAl2Br8", "space_group": "C2/m", "property": "relaxed structure and formation energy", "method": {"name": "r²SCAN+rVV10", "program": "dft", "known_error": "On crystals of molecules or chains in our tests, it missed measured formation enthalpies by 0.07 eV per atom and volumes by 3% on average. Its competing phases and elements may have used any of our builds. Put on one zero, their energies agreed within 0.13 meV per atom in nine of ten, but about one magnetic run in fifty ended in another state."}, "notes": ["The hull is built from a list of measured and predicted phases of these elements, in the same method. Most of those were relaxed by a learned potential and then loosely by DFT, which in a few left the potential's cell as it was.", "In our tests the cohesive energies of 22 transition metals missed by 0.4 eV per atom on average, and a compound carries its elements' errors in proportion.", "A label such as Br1 counts that element's sites, in the structure's order.", "The formation energy is relative to fcc Cu, fcc Al and solid Br₂.", "Its gap is called direct or indirect in the zone of the magnetic cell, which is twice as large as the crystal's primitive cell and folds its bands.", "Without a U, the gap in r²SCAN+rVV10 of a compound with moments on an open d shell can be several times too narrow.", "r²SCAN+rVV10 can choose the wrong magnetic order, or give one to a crystal that really has none."], "caution": "Some of these results are doubtful; see the notes after them.", "values": {"formation_energy_eV_per_atom": -1.008, "energy_above_hull_meV_per_atom": 13, "cohesive_energy_eV_per_atom": 3.14, "band_gap_eV": 0.93, "gap_is_direct": false, "least_direct_gap_eV": 0.95, "density_g_per_cm3": 3.77, "volume_Å3_per_atom": 30.31, "magnetic_order": "antiferromagnetic", "kind_of_order_is_decided_in_this_method": false, "net_moment_μB_per_formula_unit": 0.0, "dimensions_of_bonding": 1, "is_polar": false, "nearest_neighbours_Å": {"Al–Br": 2.26, "Cu–Br": 2.46}, "neighbours": {"Cu": "6 Br (4 at 2.46 and 2 at 2.98 Å) [CuBr₆ octahedron, uneven bonds]", "Al": "4 Br (1 at 2.26, 1 at 2.28 and 2 at 2.36 Å) [AlBr₄ tetrahedron, angles 95 to 113°]", "Br1": "1 Al at 2.28 Å and 1 Cu at 2.98 Å (Al–Br–Cu 127°)", "Br2": "1 Al at 2.26 Å", "Br3": "1 Al at 2.36 Å and 1 Cu at 2.46 Å (Al–Br–Cu 87°)"}, "shortest_distances_of_other_pairs_Å": {"Cu–Al": 3.31}, "lowest_mixture_of_other_formulas": [{"formula": "AlBr3", "space_group": "C2/m", "share_of_atoms": 0.727, "formation_energy_eV_per_atom": -1.246, "structure_is_by_analogy": true}, {"formula": "CuBr2", "space_group": "C2/m", "share_of_atoms": 0.273, "formation_energy_eV_per_atom": -0.422, "structure_is_from": "the Materials Project"}], "energy_above_that_mixture_meV_per_atom": 13}, "structure": {"cell": {"a": 13.222, "b": 7.998, "c": 6.314, "beta": 92.77}, "sites": [["Cu", "2a", 0, 0, 0], ["Al", "4i", 0.1833, 0, 0.3764], ["Br", "4i", 0.1808, 0, 0.7369], ["Br", "4i", 0.3443, 0, 0.2721], ["Br", "8j", 0.0832, 0.2171, 0.2231]], "relaxed_in": "r²SCAN+rVV10", "before_relaxation": {"source": "a calculated one from the Alexandria database", "space_group": "C2/m", "cell": {"a": 12.243, "b": 10.183, "c": 6.887, "beta": 93.37}, "sites": [["Cu", "2a", 0, 0, 0], ["Al", "4i", 0.2162, 0, 0.3296], ["Br", "4i", 0.2053, 0, 0.66], ["Br", "4i", 0.3885, 0, 0.2259], ["Br", "8j", 0.1058, 0.1705, 0.1794]]}}, "notes_on_the_results": {"notes": ["DFT reaches this structure both by itself and after a learned potential has taken the relaxation's first steps. No distortion of lower symmetry was looked for, except any that an order of spins or orbitals brings, so the crystal may be unstable against one.", "The lowest orders that were compared lie within 1 meV per magnetic atom of each other, so in this method the crystal would order only below about 10 K, if at all, unless other pairs of spins couple more strongly.", "The crystal's relaxation moved far from the starting structure.", "Through its 6 Br, Cu shares edges with 2 Al, and corners with 2 Al. Through its 4 Br, Al shares an edge with 1 Cu, and a corner with 1 Cu.", "The strongest bonds, judged by their lengths, form chains, and the shortest contact between those is Br–Br at 3.85 Å.", "The AlBr₃ in the mixture lies 26 meV per atom below a measured form, which is in space group P2_1/c (COD 1557154).", "Another structure of this formula, one built by analogy in space group P2_1/c, lies 5 meV per atom below the crystal, which counts as a tie, and has nearly the same volume.", "The magnetic order is undecided, since the lowest states are too close to rank with confidence."]}, "run_times": {"relaxation_and_ground_state": ["The learned potential PET-MAD, first guess at the structure, which DFT may not use (11 atoms): 10 s on 4 vCPUs (AMD EPYC).", "r²SCAN+rVV10 single point, 3 runs (11 atoms): from 8 s (50 k-points, light settings) to 19 s (24 k-points, spin-polarised) on 4 vCPUs (Intel Xeon), summing to 44 s.", "r²SCAN+rVV10 single point, 19 runs (spin-polarised): from 6 s (11 atoms, 50 k-points, light settings) to 24 s (11 atoms, 144 k-points) on 16 vCPUs (Intel Xeon), summing to 4.4 min.", "r²SCAN+rVV10 relaxation, 8 runs (spin-polarised): from 9 s (11 atoms, 30 k-points, 2 steps) to 45 s (11 atoms, 60 k-points, 10 steps) on 16 vCPUs (Intel Xeon), summing to 2.8 min.", "r²SCAN+rVV10 single point with band energies, 2 runs (22 atoms, 60 k-points, spin-polarised): 28 s (bands at 42 k-points) and 46 s (bands at 74 k-points) on 16 vCPUs (Intel Xeon).", "Together these used 2.3 vCPU-hours."]}}